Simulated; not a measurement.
{"formula": "AcUN3", "space_group": "Pm-3m", "property": "orbital make-up of the electronic states", "method": {"name": "r²SCAN, with Löwdin's projections of the states", "program": "our DFT code", "known_error": "In our tests on 61 crystals, our DFT code and VASP agreed within 0.05 eV on a centre and 1 point on a share nine times in ten, but another choice of orbitals often changes a share by 10 to 60% of itself, and typically moves a centre by 0.1 eV, or by 0.3 for an early metal's d and 0.7 for a metal's p."}, "notes": ["Our DFT code projects the states on free atoms' orbitals, made orthogonal by Löwdin's method, and our own script averages over energy, so counts and shares are approximate.", "A shell's centre is the mean energy of the middle 80% of its filled states, over all its element's atoms, and its marks are the means around their 10% and 90% points. Its count includes its share of the bonds, so a formally empty shell has one too.", "What a shell has below the lowest energy that is counted, as in the 2s bands of N, O and F, is left out, so its count can be short.", "Energies are from the valence-band top, and states are counted down to −12 eV. A shell may have gaps between its marks, so its centre is a mean and needn't be a level. Weight in a distant band can pull a mark far out, and the centre too.", "In reality the 5f states of U are much changed by spin–orbit coupling and by correlation, which are left out, so their figures are only a rough guide.", "The shares of the highest filled and the lowest empty state are means over any states that are degenerate with them. Those within 0.3 eV can differ, since a flatter band nearby can outweigh that state.", "The rest of the states lies in shells that aren't named, such as most elements' outer s, or in no orbital, as between the atoms. Most metals' empty p shells aren't projected on, so their neighbours' counts and shares take in part of that weight.", "The d shells of Ac and U are wide enough to take in part of the neighbours' states, so their weight in the filled states can be too high.", "The f shell of Ac is empty in the free atom, so its count is mixed in from other states, and its weight in the filled states depends much on the projection.", "The remaining notes are on the crystal's structure and ground state.", "In our tests against measurement, r²SCAN bound U₂N₃ too strongly, by 0.12 to 0.15 eV per atom, though it had UN's formation energy right.", "The gap in r²SCAN is typically 20 to 30% too narrow, by our tests.", "With spin–orbit coupling a gap in r²SCAN is usually too narrow, so it needn't be nearer the real one than the gap without."], "caution": "The crystal's structure or ground state is in some doubt; see the notes after the results.", "structure": {"cell": {"a": 4.309}, "sites": [["Ac", "1a", 0, 0, 0], ["U", "1b", 0.5, 0.5, 0.5], ["N", "3c", 0, 0.5, 0.5]], "relaxed_in": "r²SCAN", "starting_structure": "a calculated one from the Open Quantum Materials Database"}, "values": {"filled_shells": {"Ac 6d": {"electrons_per_atom": 1.1, "centre_eV": -2.97, "lower_mark_eV": -6.2, "upper_mark_eV": -1.2}, "Ac 5f": {"electrons_per_atom": 0.3, "centre_eV": -2.47, "lower_mark_eV": -7.1, "upper_mark_eV": -0.8}, "U 6d": {"electrons_per_atom": 1.9, "centre_eV": -3.67, "lower_mark_eV": -5.7, "upper_mark_eV": -2.2}, "U 5f": {"electrons_per_atom": 2.7, "centre_eV": -2.03, "lower_mark_eV": -4.1, "upper_mark_eV": -0.8}, "N 2p": {"electrons_per_atom": 3.7, "centre_eV": -2.52, "lower_mark_eV": -4.1, "upper_mark_eV": -0.8}}, "shares_within_0.3_eV_of_the_valence_band_top_percent": {"N 2p": 63, "U 5f": 19, "Ac 5f": 3, "U 6d": 2, "Ac 6d": 1, "the rest": 12}, "shares_within_0.3_eV_of_the_conduction_band_bottom_percent": {"U 5f": 96, "Ac 6d": 2, "Ac 5f": 1, "the rest": 1}, "shares_of_the_highest_filled_state_percent": {"N 2p": 66, "U 5f": 18, "Ac 5f": 4, "the rest": 12}, "shares_of_the_lowest_empty_state_percent": {"U 5f": 97, "the rest": 3}}, "ground_state": {"method": "r²SCAN", "program": "our DFT code", "energy_above_hull_meV_per_atom": 52, "magnetic_order": "none"}, "notes_on_the_results": {"notes": ["The remaining notes are on the crystal's structure and ground state.", "The crystal lies 52 meV per atom above another structure of this formula, one built by analogy with a form of LaUN₃, in space group Pnma."]}, "run_times": {"this_property": ["Our DFT code, r²SCAN single point with density of states (5 atoms, 6×6×6 k-mesh, 13×13×13 k-mesh for the density of states): 13 s on 4 vCPUs (Intel Xeon)."]}}